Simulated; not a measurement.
{"formula": "CsPbBr3", "space_group": "Pnma", "property": "orbital make-up of the electronic states", "method": {"name": "r²SCAN+rVV10, with Löwdin's projections of the states", "program": "our DFT code", "known_error": "In our tests on 61 crystals, our DFT code and VASP agreed within 0.05 eV on a centre and 1 point on a share nine times in ten, but another choice of orbitals often changes a share by 10 to 60% of itself, and typically moves a centre by 0.1 eV, or by 0.3 for an early metal's d and 0.7 for a metal's p."}, "notes": ["Our DFT code projects the states on free atoms' orbitals, made orthogonal by Löwdin's method, and our own script averages over energy, so counts and shares are approximate.", "A shell's centre is the mean energy of the middle 80% of its filled states, over all its element's atoms, and its marks are the means around their 10% and 90% points. Its count includes its share of the bonds, so a formally empty shell has one too.", "Energies are from the valence-band top, and states are counted down to −17 eV. A shell may have gaps between its marks, so its centre is a mean and needn't be a level. Weight in a distant band can pull a mark far out, and the centre too.", "The shares of the highest filled and the lowest empty state are means over any states that are degenerate with them. Those within 0.3 eV can differ, since a flatter band nearby can outweigh that state.", "The rest of the states lies in shells that aren't named, such as most elements' outer s, or in no orbital, as between the atoms. Most metals' empty p shells aren't projected on, so their neighbours' counts and shares take in part of that weight.", "The empty d shell of Cs isn't projected on, so the other atoms' shares take in part of that weight.", "These states are calculated without spin–orbit coupling, which would split Br 4p, Cs 5p and Pb 6p.", "The remaining notes are on the crystal's structure and ground state.", "Without spin–orbit coupling, the gap in r²SCAN+rVV10 of a halide of Tl or Pb is typically about 10% too narrow.", "With spin–orbit coupling a gap in r²SCAN+rVV10 is usually too narrow, so it needn't be nearer the real one than the gap without."], "structure": {"cell": {"a": 9.678, "b": 4.562, "c": 16.691}, "sites": [["Cs", "4c", 0.088, 0.25, 0.171], ["Pb", "4c", 0.3379, 0.25, 0.9375], ["Br", "4c", 0.1969, 0.25, 0.7873], ["Br", "4c", 0.3373, 0.25, 0.5011], ["Br", "4c", 0.4684, 0.25, 0.1151]], "relaxed_in": "r²SCAN+rVV10", "starting_structure": "a calculated one from the Materials Project"}, "values": {"filled_shells": {"Cs 5p": {"electrons_per_atom": 6.0, "centre_eV": -6.86, "lower_mark_eV": -7.1, "upper_mark_eV": -6.7}, "Pb 6s": {"electrons_per_atom": 2.0, "centre_eV": -6.35, "lower_mark_eV": -7.6, "upper_mark_eV": -0.4}, "Pb 6p": {"electrons_per_atom": 1.4, "centre_eV": null, "lower_mark_eV": null, "upper_mark_eV": -1.7}, "Br 4p": {"electrons_per_atom": 5.5, "centre_eV": -1.48, "lower_mark_eV": -2.8, "upper_mark_eV": -0.6}}, "shares_within_0.3_eV_of_the_valence_band_top_percent": {"Br 4p": 82, "Pb 6s": 16, "Pb 6p": 1, "the rest": 1}, "shares_within_0.3_eV_of_the_conduction_band_bottom_percent": {"Pb 6p": 77, "Br 4p": 11, "the rest": 12}, "shares_of_the_highest_filled_state_percent": {"Br 4p": 81, "Pb 6s": 17, "Pb 6p": 1, "the rest": 1}, "shares_of_the_lowest_empty_state_percent": {"Pb 6p": 79, "Br 4p": 6, "the rest": 14}}, "ground_state": {"method": "r²SCAN+rVV10", "program": "our DFT code", "energy_above_hull_meV_per_atom": 0, "magnetic_order": "none"}, "notes_on_the_results": {"notes": ["Part of Pb 6p lies far down, among the s bands, which pull its lower mark down to −13.6 eV, and can pull its centre too, which comes out at −3.51 eV, so neither is given as a value.", "The highest energy at which Cs 5p holds most of the states is −6.65 eV, and the next band begins 3.60 eV above that.", "The remaining notes are on the crystal's structure and ground state.", "Another structure of this formula, a measured one (COD 4510745) in space group Pnma too but with its atoms arranged differently, lies 14 meV per atom above the crystal."]}, "run_times": {"this_property": ["Our DFT code, r²SCAN+rVV10 single point with density of states (20 atoms, 54 k-points, 288-point k-mesh for the density of states): 64 s on 16 vCPUs (AMD EPYC)."]}}